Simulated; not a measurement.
{"formula": "Rh5Zn2GeB2", "space_group": "P4/mbm", "property": "optical response and colour of a metal", "method": {"name": "r²SCAN", "program": "dft", "known_error": "In our tests on 21 metals, its reflectance near 633 nm missed the measured one by 4 percentage points in the median, but by 19 to 28 in copper, TiN and AuAl₂, and in an earlier test by 38 in VN."}, "notes": ["The spectrum is that of independent particles, without local fields or spin–orbit coupling. The free electrons' damping isn't calculated, but taken as 0.1 eV. The transitions between bands are smeared by 0.1 eV, and their lifetimes, which would smooth peaks and dips, are left out.", "A reflectance is a flat surface's at normal incidence, and the colour is that of its mirror reflection in daylight. They and ε are means over polarisations. The film is free-standing and has that mean ε, and the sunlight is AM1.5G. The sphere is far smaller than the wavelength, and a value for a range is a mean over photon energy.", "The lowest plasmon is taken as the first energy at which ε₁ rises through zero with an ε₂ under 2, or under 5 if that zero is sharp. The strongest peak of energy loss can lie far higher. Over 8 eV ε₁ often grazes zero, so the plasmon can be many eV wide, and another zero could have counted. Its energy hasn't been tested against measurement."], "values": {"unscreened_plasma_energy_of_free_electrons_eV": 2.88, "least_unscreened_plasma_energy_over_polarisations_eV": 2.47, "polarisation_of_plasmon_and_onset": "along c", "lowest_plasmon_eV": 21.6, "interband_onset_eV": null, "reflectance_percent": {"450 nm": 46, "550 nm": 49, "633 nm": 51, "650 nm": 51}, "permittivity_at_633_nm": {"ε1": 4.0, "ε2": 20}, "interband_ε2": {"0.5 eV": 40, "0.75 eV": 37, "1 eV": 39, "1.25 eV": 28, "1.5 eV": 22, "2 eV": 19, "3 eV": 13, "5 eV": 8.6}, "colour_CIELAB": {"L*": 76, "a*": 1, "b*": 2, "C*": 3}, "sunlight_absorbed_by_an_opaque_piece_percent": 47, "daylight_through_a_10_nm_film_percent": 25, "width_of_hyperbolic_range_eV": 0.0, "absorption_of_a_small_sphere_in_water_um2_per_um3": {"400 to 700 nm": 15, "700 to 1350 nm": 5.3}, "mean_interband_ε2_from_800_to_2500_nm": 33}, "structure": {"cell": {"a": 9.288, "c": 2.863}, "sites": [["Rh", "2c", 0, 0.5, 0.5], ["Rh", "8j", 0.0779, 0.2101, 0.5], ["Zn", "4g", 0.1736, 0.6736, 0], ["Ge", "2a", 0, 0, 0], ["B", "4g", 0.3737, 0.8737, 0]], "relaxed_in": "r²SCAN", "starting_structure": "a calculated one from the Alexandria database"}, "ground_state": {"method": "r²SCAN", "program": "dft", "energy_above_hull_meV_per_atom": 36, "magnetic_order": "none"}, "notes_on_the_results": {"notes": ["The free electrons' plasma energy is 2.88 eV (2.5 across c and 3.6 along c). The plasmon is given for light polarised along c, where the crystal conducts best. That polarisation's ε₁ first rises through zero at 0.70 eV, but with an ε₂ of 26 that is too damped to count as a plasmon. The lowest zero that is sharp, or has little loss, is the plasmon at 21.60 eV.", "Up to 8 eV, the mean ε₂ of the transitions between bands has a local peak of 9.3 at 6.9 eV. For light polarised along c, the ε₂ of the transitions between bands is already over 1 at 0.3 eV, the lowest energy that is looked at, so no onset is given. A clear window, in which it stays under 1 just above the plasmon, is looked for only where the plasmon lies under 5 eV.", "At 633 nm, by axis, ε is 6.4 + 21i across c and −0.89 + 17i along c.", "The absorption of a small sphere of it in water has no strong, clear peak between 0.5 and 5 eV, but rises to 43 μm² per μm³ by 5 eV. The sphere's plasmon needs ε₁ near −3.5 and a small ε₂.", "From 1.34 eV to 2.12 eV, ε₁ is negative for one polarisation and positive for another, and that is the widest of several such stretches. But to count as hyperbolic it has to be larger in size than ε₂ in both, and no such range is 0.05 eV wide. Within that stretch it comes nearest at 1.68 eV, where ε is 6.3 + 20i across c and −1.5 + 22i along c."]}, "run_times": {"this_property": ["r²SCAN single point with independent-particle optics (20 atoms, 256 k-points, 260 bands, k·p interpolation between the k-points): 5.8 min on 4 vCPUs (Intel Xeon)."]}}